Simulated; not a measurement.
{"formula": "V2MoSiO6", "space_group": "P1", "property": "refractive index and optical absorption", "method": {"name": "r²SCAN+U by independent particles, moved to HSE06's gap, without excitons, local fields, phonons or spin–orbit coupling", "program": "our DFT code", "known_error": "We have no test on magnets, and in our tests on 54 other crystals with direct gaps over 1.2 eV, it missed the refractive index measured below the gap by 3% on average."}, "notes": ["The onsets share the error of HSE06's gap. In our tests on 44 magnetic insulators of 3d metals, HSE06 missed the measured gap, mostly an edge of absorption, by 0.7 eV on average, and was usually too wide.", "Coordinates of k are in the reciprocal axes of the conventional cell.", "The remaining notes are on the crystal's structure and ground state.", "In r²SCAN+U, our DFT code puts Mo₂O₃, of which our lists have no measured sample, 0.2 eV per Mo below a mixture of Mo and MoO₂, with the metal at its fitted energy. VASP, whose U acts on other orbitals, puts it 0.1 eV above. So the energy of a reaction in which trivalent Mo changes its valence is unsure by a few tenths of an eV per Mo, which can bear on the energy above the hull.", "The gap in r²SCAN+U may be too narrow, but a U on Mo or W can also open a gap in a crystal that is really a metal.", "r²SCAN+U can choose the wrong magnetic order, or give one to a crystal that really has none."], "caution": "Some of these results are doubtful; see the notes after them.", "values": {"refractive_index_at_long_wavelengths": 2.29, "electronic_permittivity": 5.24, "refractive_index_at_589_nm": 2.68, "refractive_index_at_589_nm_by_polarisation": {"at 47° from a": 2.41, "at 28° from c": 2.6, "at 28° from b": 3.01}, "birefringence_at_long_wavelengths": 0.161, "birefringence_at_589_nm": 0.6, "abbe_number": null, "onset_of_direct_absorption_at_1_per_μm_eV": 1.93, "onset_above_band_gap_eV": 0.18, "onset_of_direct_absorption_at_10_per_μm_eV": 2.16, "direct_absorption_at_589_nm_per_μm": 7.0, "efficiency_of_an_ideal_solar_cell_0.5_μm_thick_by_direct_absorption_percent": 19.4}, "structure": {"cell": {"a": 4.942, "b": 4.96, "c": 5.446, "alpha": 90.57, "beta": 116.69, "gamma": 118.88}, "sites": [["V", "1a", 0, 0, 0], ["V", "1a", 0.0035, 0.5105, 0.5127], ["Mo", "1a", 0.3901, 0.6945, 0.0889], ["Si", "1a", 0.3893, 0.1927, 0.5858], ["O", "1a", 0.2149, 0.3947, 0.3304], ["O", "1a", 0.2258, 0.286, 0.7771], ["O", "1a", 0.4897, 0.9409, 0.7787], ["O", "1a", 0.5035, 0.1057, 0.3319], ["O", "1a", 0.8311, 0.5415, 0.7751], ["O", "1a", 0.9332, 0.8231, 0.3318]], "relaxed_in": "r²SCAN+U (U = 1 eV on V and 2.7 eV on Mo)", "starting_structure": "a calculated one from the Alexandria database"}, "ground_state": {"method": "r²SCAN+U", "program": "our DFT code", "energy_above_hull_meV_per_atom": 107, "magnetic_order": "ferrimagnetic"}, "notes_on_the_results": {"notes": ["Every transition is moved up by 1.19 eV, which makes the least direct gap 1.93 eV, as in HSE06. The band gap in HSE06 is 1.75 eV, and without phonons nothing is absorbed between the two.", "The transition across r²SCAN+U's least direct gap, at a point near k = (0.02, −0.35, 0.56), is weak: its Kane energy 2|p|²/m is 0.04 eV, as a mean over polarisations. No transition at that point up to 3.0 eV higher has a mean Kane energy of 1 eV.", "The polarisations' onsets lie close together: their spread, from where one reaches 1 per μm to where all do, is 0.05 eV.", "Up to 9 eV, the mean ε₂, smoothed, has peaks of 3.2 at 2.3 eV, 0.54 at 3.0 eV, 2.8 at 4.6 eV and 2.5 at 5.5 eV.", "Light of 589 nm lies above the direct gap, so the index there is the real part of a complex one, which we haven't tested and which can change fast with the wavelength. The mean index doesn't rise from 656 nm to 486, where it is 2.66 and 1.95, so it has no Abbe number.", "Sunlight (AM1.5G) offers 21.0 mA/cm² above the band gap of 1.75 eV, of which a film 500 nm thick on a mirror, with no reflection at its front, absorbs 14.6 by direct transitions. With only the radiative loss of a perfect absorber with that gap, a film's efficiency would be 19.4%. That is as uncertain as the absorption near the edge.", "The shift exceeds the gap that it corrects, so the strength of the absorption near the edge is uncertain. Where that absorption is strong, the index is uncertain too, even at long wavelengths. In a magnet one shift for all transitions is crude, and those within an ion's own shell, which colour many such crystals, are missing.", "HSE06 can hold up moments and open a false gap in a compound of a 4d or 5d metal that is really a metal, as many ruthenates and molybdates are.", "The remaining notes are on the crystal's structure and ground state.", "The lowest calculated mixture of competing phases rests on the fitted energy of Mo, with which that metal's compounds are usually off by 0.1 eV for each of its atoms, and seldom by over 0.3. Alloys and other metal-rich compounds of Mo are left out in r²SCAN+U, and one of them might lower the mixture."]}, "run_times": {"this_property": ["Our DFT code, HSE06 single point with band energies, 2 runs (10 atoms, 80 k-points, spin-polarised): 44 s (bands at 1 k-point) and 52 s (bands at 8 k-points) on 16 vCPUs (AMD EPYC).", "Our DFT code, r²SCAN+U single point with independent-particle optics, 2 runs (10 atoms, 448 k-points, spin-polarised): 76 s (1 k-point for the optics, 28 empty bands) and 4.9 min (40 empty bands) on 16 vCPUs (AMD EPYC).", "Together these used 2.1 vCPU-hours."]}}